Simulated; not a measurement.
{"series": "The residual resistivity of NiSi (MnP type) with Mg on sites of Si", "what_changes": "their number", "about": "These values are gathered from the members' own records, and the series may have further members that aren't given here. A pair of members is compared in the methods that have both. The methods disagree on it if two put it in opposite orders, each by more than any stated margin, and it's otherwise too close to tell if one is within that margin. Signs are counted likewise. A percentage is null where the mean size is within the margin. Agreement between methods doesn't show that they're right.", "quantities": [{"quantity": "the residual resistivity, in µΩ·cm", "methods_and_checks": ["The Kubo–Greenwood formula on plane-wave DFT in VASP, with our own extrapolation from an added scattering rate η to none, in three random supercells of about 200 sites, with their atoms at rest after relaxations by a learned potential and then PBEsol. The cells' scatter leaves a value unsure by several per cent or more, in all the methods alike, so close members' order is unsure. We didn't calculate whether a crystal would hold so much disorder. We compared about 680 of our results with about 3 defects for each 100 sites, in PBEsol, with the dilute limit by another method and program, which they needn't match exactly. In hosts with ample carriers, about 530 defects with no spin gave a median of 0.99 times that limit, with four fifths between 0.78 and 1.22 times, and all between 0.3 and 2.5. Another 70 weak scatterers, whose limit is under 5 µΩ·cm, gave 0.8 to 2.3 times, and 34 that were run with spin 0.2 to 1.9. In semimetals and other hosts with few carriers, 46 gave 0.1 to 3.3 times. That leaves out the cases that we call unresolved and ten whose guests lay in another place, and no larger amount was compared. The functionals share these errors, so their spread is no bound on them. This method narrowly passed its lab check on crystals. r²SCAN (or PBEsol, for three with moments) was off by a factor of 1.32 on average, where our limit for passing is 1.35, against the measured residual resistivities of 21 crystals with 2 to 26% of vacancies or solutes. It gave 0.6 to 1.3 times the measured value, but 3.5 times for one nitride whose perfect crystal is unstable. It put in the right order all ten pairs that differ only in amount, and whose measured values differ by over 20%. None had interstitials or exchanged atoms, and none was of NiAl, TiN, Ru, Mo, Rh or Ir."], "members": [{"member": "3.1 for each 100 of all its sites, which is 6% of its Si sites", "note": "In r²SCAN, PBEsol and LDA the cells differ so much that the value is over 15% unsure.", "r²SCAN": 23.8, "PBEsol": 22.7, "LDA": 22.5}, {"member": "6.2 for each 100 of all its sites, which is 12% of its Si sites", "note": "A cell changed its shape by 4%, which a film's surroundings might not allow.", "r²SCAN": 53.3, "PBEsol": 50.5, "LDA": 50.1}, {"member": "12.0 for each 100 of all its sites, which is 24% of its Si sites", "note": "A cell changed its shape by 5%, which a film's surroundings might not allow.", "r²SCAN": 110.0, "PBEsol": 103.0, "LDA": 101.0}], "agreement": {"margin": 2.0, "all methods": {"on_each_member's_sign": {"agree": 3, "disagree": 0}, "on_each_pair's_order": {"agree": 3, "disagree": 0}}, "PBEsol against r²SCAN": {"on_each_member's_sign": {"agree": 3, "disagree": 0}, "on_each_pair's_order": {"agree": 3, "disagree": 0}, "mean_difference": -3.63, "mean_absolute_difference_as_percent_of_the_mean_size": 5.8, "mean_absolute_difference_in_changes_between_members_as_percent_of_their_mean_size": 6.8}, "LDA against r²SCAN": {"on_each_member's_sign": {"agree": 3, "disagree": 0}, "on_each_pair's_order": {"agree": 3, "disagree": 0}, "mean_difference": -4.5, "mean_absolute_difference_as_percent_of_the_mean_size": 7.2, "mean_absolute_difference_in_changes_between_members_as_percent_of_their_mean_size": 8.9}}}]}